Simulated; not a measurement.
{"formula": "V3MoCr2", "space_group": "P4/mmm", "property": "magnetic moments under pressure", "method": {"name": "r²SCAN, from cells of slightly less and more volume with the shape and atoms relaxed, at 0 K", "program": "dft", "known_error": "In our tests of r²SCAN on three strongly magnetic metals, the net moment's fall with pressure was within 12% of the measured one in two of them, but three times too small in YFe₂, and in 29 crystals whose d ln m/d ln V was 1 or more, another meta-GGA found no magnetic order in half, and typically differed by a factor of two in the rest."}, "notes": ["r²SCAN can give V, Cr or Mn moments that are too large, or that the real metal lacks, and may then make it far too soft. In one test, on ten metals in which a third or more of the atoms were of those elements and had at least 1 μB, three bulk moduli were 24 to 43% below the measured ones, and the rest within 18%.", "The remaining notes are on the crystal's structure and ground state.", "r²SCAN puts the magnetic metals Cr, Fe and Co too low in energy beside many of their compounds, so one that has been made can seem unstable, most of all where that element is among its competing phases.", "r²SCAN can give a metal moments that are too large, or that the real one lacks, and can choose the wrong order."], "structure": {"cell": {"a": 2.984, "c": 8.957}, "sites": [["V", "1a", 0, 0, 0], ["V", "2g", 0, 0, 0.3261], ["Mo", "1d", 0.5, 0.5, 0.5], ["Cr", "2h", 0.5, 0.5, 0.1633]], "relaxed_in": "r²SCAN", "starting_structure": "a calculated one from the Alexandria database"}, "values": {"log_moment_slope_with_log_volume": 4.87, "hydrostatic_bulk_modulus_GPa": 152}, "ground_state": {"method": "r²SCAN", "program": "dft", "energy_above_hull_meV_per_atom": 44, "magnetic_order": "antiferromagnetic"}, "notes_on_the_results": {"notes": ["With 2% less and more volume (steps of 0.02 in ln V), and the shape and atoms relaxed, in the same magnetic order, the pressure changes by +3.21 and −2.89 GPa, which is a bulk modulus of 152 GPa. Each 1% of volume changes a by 0.35% and c by 0.31%.", "The integral of the spin density's size, which is 1.11 μB per atom, changes by −10.01% when squeezed and by +9.46% when stretched, so d ln m/d ln V is 4.87."]}, "run_times": {"this_property": ["r²SCAN relaxation in a fixed cell, 5 runs (12 atoms, 576 k-points, spin-polarised): from 29 s (1 step) to 56 s (3 steps) on 16 vCPUs (Intel Xeon), summing to 3.4 min."]}}